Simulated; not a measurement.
{"formula": "Fe2As", "space_group": "P4/nmm", "property": "sound speeds, the Debye temperature, and rough estimates of the thermal conductivity", "method": {"name": "Christoffel's equation for sound, starting from the crystal as relaxed in optB88-vdW", "program": "VASP 6.6.1", "run_in": "optB88-vdW", "by_quantity": ["Debye temperature, longitudinal speed of sound, transverse speed of sound: optB88-vdW, from the elastic constants"], "in_general": "The elastic constants, from strained cells in the ground state's own method, give the speeds and the Debye temperature. Cahill's model gives the conductivity of a glass, and Slack's formula a rough one for the crystal, with no scattering calculated and the anharmonicity guessed from Poisson's ratio. In our test on 51 measured crystals, with r²SCAN's elastic constants, Slack's was typically off by a factor of 2.6, either way. The ground state's own program gives the stresses. Our own scripts fit the elastic constants to them, and apply the published formulas."}, "structure": {"origin_choice": 2, "cell": {"a": 3.627, "c": 5.824}, "sites": [["Fe", "2a", 0.75, 0.25, 0], ["Fe", "2c", 0.25, 0.25, 0.3245], ["As", "2c", 0.25, 0.25, 0.7333]], "relaxed_in": "optB88-vdW", "starting_structure": "a measured one from the Crystallography Open Database"}, "values": {"longitudinal_sound_speed_of_a_polycrystal_in_km/s": 4.85, "shear_sound_speed_of_a_polycrystal_in_km/s": 2.11, "Debye_mean_of_the_sound_speeds_in_km/s": 2.35, "highest_sound_speed_in_any_direction_in_km/s": 5.96, "lowest_sound_speed_in_any_direction_in_km/s": 1.66, "acoustic_impedance_of_a_polycrystal_in_MRayl": 39.2, "Debye_temperature_from_the_elastic_constants_in_K": 300, "least_lattice_thermal_conductivity_at_300_K_by_Cahill's_model_in_W/(m_K)": 0.83, "lattice_thermal_conductivity_at_300_K_by_Slack's_formula_in_W/(m_K)": null}, "notes_on_the_results": {"notes": ["Sound, from the elastic constants by VASP's optB88-vdW: in a polycrystal 4.85 km/s lengthwise and 2.11 in shear, from a bulk modulus of 142 GPa, a shear modulus of 35.9 GPa and a density of 8.09 g/cm³. Its acoustic impedance is 39.2 MRayl.", "The three waves' speeds in km/s are 4.80, 2.34 and 1.66 along a; 5.96, 1.66 and 1.66 along c. Over all directions they range from 1.66 to 5.96.", "Debye temperature: 300 K, from a mean speed of 2.35 km/s, which is over the single crystal's directions and weights the slowest waves most.", "Cahill's model gives 0.83 W/(m K) at 300 K for the conductivity that its lattice would have as a glass, which is roughly the least that it could have.", "In optB88-vdW it is a metal, whose electrons carry and scatter heat, so Slack's estimate is left out."]}, "run_times": {"this_calculation": ["The learned potential PET-OMat, finite-difference Hessian to precondition DFT's relaxation, 5 runs (12 atoms): 8 to 10 s each on 4 vCPUs (Intel Xeon), summing to 46 s.", "VASP, optB88-vdW relaxation in a fixed cell for the elastic constants, 5 runs (12 atoms, 1,280 k-points, spin-polarised): from 29 min (2 steps) to 4.9 h (4 steps) on 16 vCPUs (AMD EPYC), summing to 13 h.", "Together these used 205 vCPU-hours."]}}